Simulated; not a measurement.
{"formula": "HfRh", "space_group": "Pm-3m", "property": "surface energy and work function", "of": {"face": "(1 0 0)", "termination": "half a plane of Rh, with Hf at 1.63 Å beneath it as cut"}, "method": {"name": "r²SCAN on a slab", "program": "dft", "known_error": "In our r²SCAN tests, work functions were 0.2 eV too low on average and up to 0.7 (37 faces of 16 crystals), and five elements' mean surface energies within 21% of measurement; compounds' are untested."}, "notes": ["The surface stress is rough: in our test on one face of a metal, it went from 0.8 to 1.9 N/m with the mesh and the thickness.", "The cut leaves half of one plane on each side, and a face that ends in a whole plane can have very different values.", "The cut breaks 37.8 Hf–Rh (2.82 Å), 28.3 Rh–Rh (3.25 Å) and 9.4 Hf–Hf (3.25 Å) bonds per nm², for the two new faces together.", "The slab is bare and stoichiometric. A learned potential (PET-OMat) chose its cut and starting positions, from which r²SCAN relaxed it. A reconstruction may have been missed, and no other thickness was tried.", "The values leave out spin–orbit coupling.", "The remaining notes are on the crystal's structure and ground state.", "A real form can lie above another if it is made at high pressure or temperature. DFT can also misrank two forms, as r²SCAN puts rutile above anatase, and hcp Co above bcc."], "structure": {"cell": {"a": 3.254}, "sites": [["Hf", "1a", 0, 0, 0], ["Rh", "1b", 0.5, 0.5, 0.5]], "relaxed_in": "r²SCAN", "starting_structure": "a measured one from the Crystallography Open Database", "slab": {"atoms": 20, "thickness_A": 16.3, "surface_cell": {"a": 4.6, "b": 4.6, "gamma": 90.0}}}, "values": {"surface_energy_J_per_m2": 2.07, "work_function_eV": 4.2, "tensile_surface_stress_averaged_over_directions_N_per_m": 1.7, "outer_atoms_move_out_from_slab_middle_A": {"Rh": -0.31}}, "ground_state": {"method": "r²SCAN", "program": "dft", "energy_above_hull_meV_per_atom": 71, "magnetic_order": "none"}, "notes_on_the_results": {"notes": ["Another cut of this face gives 2.33 J/m², as the mean of its two sides.", "The remaining notes are on the crystal's structure and ground state.", "The crystal lies 71 meV per atom above another structure of this formula, one built by analogy with a form of ZrRh, in space group Cmcm."]}, "run_times": {"this_property": ["The learned potential PET-OMat, first guess at the structure, which DFT may not use (2 atoms): 7 s on 4 vCPUs (Intel Xeon).", "The learned potential PET-OMat, screening and relaxations of candidate slabs, 3 runs (at most 112 atoms): from 27 s (1 face) to 79 s (7 faces) on 16 vCPUs, summing to 2.2 min.", "r²SCAN relaxation in a fixed cell (14 atoms, 96 k-points, cell with vacuum, 4 steps): 36 s on 4 vCPUs (AMD EPYC 9R45).", "r²SCAN relaxation in a fixed cell, 5 runs (cell with vacuum): from 10 s (10 atoms, 144 k-points, 4 steps) to 54 s (32 atoms, 40 k-points, 5 steps) on 16 vCPUs (AMD EPYC), summing to 2.5 min.", "r²SCAN single point, 8 runs: from 16 s (2 atoms, 5,780 k-points) to 90 s (4 atoms, 2,940 k-points) on 4 vCPUs (Intel Xeon), summing to 7.5 min.", "r²SCAN single point, 3 runs (cell with vacuum): from 15 s (20 atoms, 144 k-points) to 1.8 min (32 atoms, 84 k-points) on 16 vCPUs, summing to 2.8 min.", "Together these used 2.5 vCPU-hours.", "These runs were for 6 cuts of its faces together."]}}